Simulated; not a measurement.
{"formula": "TaFe4Al", "space_group": "F-43m", "property": "electric field gradients and quadrupole couplings", "method": {"name": "r²SCAN", "program": "dft", "known_error": "In our tests on 74 crystals, none a known magnet or with a U, 83 quadrupole couplings lay typically 10% from the measured ones, but small ones can be far off, and in four salts with nearly degenerate d orbitals Fe's Mössbauer splittings were mostly 1.6 to 3 times too large."}, "notes": ["The gradients are for atoms at rest. Vzz is the tensor's principal value of largest size.", "Spin–orbit coupling is left out, which can move the gradients at and beside Ta. In our tests it moved some heavy elements' by next to nothing, and Bi's in Bi₂Se₃ by over half.", "The gradients are those of the magnetic state, whose order, uneven filling of the orbitals or slight distortion can give a site a gradient or an asymmetry that the structure's symmetry forbids. Where it makes a site's atoms differ, the largest is given.", "The remaining notes are on the crystal's structure and ground state.", "r²SCAN puts the magnetic metals Cr, Fe and Co too low in energy beside many of their compounds, so one that has been made can seem unstable, most of all where that element is among its competing phases.", "The magnetic orders were compared without spin–orbit coupling, which is strong on Ta, and can change which is lowest.", "r²SCAN can give a metal moments that are too large, or that the real one lacks, and can choose the wrong order."], "values": {"sites": {"Ta": {"Vzz_1e21_V_per_m2": 0.0}, "Fe": {"Vzz_1e21_V_per_m2": -7.8, "asymmetry": 0.0, "Vzz_axis": "along ⟨111⟩"}, "Al": {"Vzz_1e21_V_per_m2": 0.0}}}, "structure": {"cell": {"a": 6.76}, "sites": [["Ta", "4a", 0, 0, 0], ["Fe", "16e", 0.6246, 0.6246, 0.6246], ["Al", "4c", 0.25, 0.25, 0.25]], "relaxed_in": "r²SCAN", "starting_structure": "a calculated one from the Alexandria database"}, "ground_state": {"method": "r²SCAN", "program": "dft", "energy_above_hull_meV_per_atom": 47, "magnetic_order": "ferrimagnetic"}, "notes_on_the_results": {"notes": ["Among the atoms of Fe, Vzz lies along 4 different directions.", "By Löwdin's projections, Fe's d orbitals hold 6.80 electrons, and dxy + dx²−y² − (dxz + dyz)/2 − dz² is −0.15, with z along the axis of Vzz. These counts move charge from anions to cations, so they compare only between sites with like neighbours, and to about 0.03 electron. A positive imbalance makes Vzz more positive, but uneven p orbitals, which aren't counted, often outweigh it."]}, "run_times": {"this_property": ["r²SCAN single point with electric field gradients, 2 runs (6 atoms, spin-polarised): 58 s (13×13×13 k-mesh) and 94 s (17×17×17 k-mesh) on 4 vCPUs (AMD EPYC).", "r²SCAN single point (6 atoms, 11×11×11 k-mesh, spin-polarised): 39 s on 4 vCPUs (AMD EPYC).", "Together these used 13 vCPU-minutes."]}}